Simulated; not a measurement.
{"formula": "NbNi4Zn3", "space_group": "R-3m", "property": "plasma frequency and Fermi velocity", "method": {"name": "r²SCAN", "program": "The DFT code and BoltzTraP2 26.3.1", "known_error": "In our tests on 28 metals, its plasma frequencies missed the measured ones by 13% in the median and were mostly too high, most of all in the magnets Fe and FeSn, at 1.7 and 2.6 times the measured."}, "notes": ["BoltzTraP2 interpolated the bands from 213 irreducible k-points. The sums over the Fermi surface are at 300 K, without spin–orbit coupling. The plasma frequency is Drude's, unscreened. All electrons are taken to have one mean free path λ, which isn't calculated. Correlations that make electrons heavier are left out."], "structure": {"cell": {"a": 4.141, "c": 19.896}, "sites": [["Nb", "3a", 0, 0, 0], ["Ni", "6c", 0, 0, 0.1254], ["Ni", "6c", 0, 0, 0.3767], ["Zn", "3b", 0, 0, 0.5], ["Zn", "6c", 0, 0, 0.2497]], "relaxed_in": "r²SCAN", "starting_structure": "a calculated one from the Alexandria database"}, "values": {"plasma_frequency_eV": 3.63, "rms_fermi_velocity_1e5_m_per_s": 3.16, "resistivity_times_mean_free_path_1e-16_ohm_m2": 13.3, "lowest_plasma_frequency_eV": 3.54, "highest_plasma_frequency_eV": 3.67, "resistivity_times_mean_free_path_along_best_axis_1e-16_ohm_m2": 12.5, "resistivity_times_mean_free_path_along_worst_axis_1e-16_ohm_m2": 15.2}, "ground_state": {"method": "r²SCAN", "program": "dft", "energy_above_hull_meV_per_atom": 47, "magnetic_order": "none"}, "notes_on_the_results": {"notes": ["The plasma frequency is 3.67 eV in the ab plane and 3.54 along c, with a root mean square of 3.63. On their own k-mesh, these sums have 0.62 states per eV and atom at the Fermi level.", "The resistivity times λ is 12.5 × 10⁻¹⁶ Ω m² in the ab plane and 15.2 along c, with a harmonic mean of 13.3."]}, "run_times": {"this_property": ["r²SCAN single point with band energies, 2 runs (8 atoms, 500 k-points): 18 s (bands at 98 k-points) and 25 s (bands at 213 k-points) on 4 vCPUs (AMD EPYC).", "r²SCAN single point with band energies (8 atoms, 500 k-points, bands at 320 k-points): 13 s on 16 vCPUs (AMD EPYC).", "BoltzTraP2, band interpolation and Boltzmann transport, 2 runs (8 atoms, 4 bands): 3 s (98 irreducible k-points) and 3 s (213 irreducible k-points) on 4 vCPUs (AMD EPYC).", "Together these used 6.7 vCPU-minutes."]}}